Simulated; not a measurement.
{"formula": "Cu2CdB2O6", "space_group": "P2_1/c", "property": "magnetic ordering temperature, exchange couplings and magnons", "method": {"name": "r²SCAN+U (U = 3 eV on Cu) fit to collinear orders' energies, with a classical Monte Carlo", "program": "The DFT code and UppASD 6.0.2", "known_error": "Our tests had too few crystals with such spins to give its error."}, "notes": ["The couplings are from the energies of collinear orders, with the relaxed crystal held. 23 runs were made, in cells of up to 88 atoms. The k-meshes have 10 to 20 points.", "The magnons are from linear spin-wave theory without anisotropy.", "Without a U, this fit gave KCuF₃ five times its measured temperature, so with spins on Cu its temperatures may be far too high.", "The Curie–Weiss temperature is much rougher than an ordering temperature, and can have the wrong sign where couplings compete.", "A coupling's neighbours are the number of such pairs that an atom of its first site has, on average.", "With the same couplings, quantum spins S would have mean-field and Curie–Weiss temperatures (S + 1)/S times as large as these classical ones.", "With a U the couplings and magnons may still be too strong. Classical spins order too low, which can hide that in the temperature.", "An element's sites are numbered as they come in the structure.", "The remaining notes are on the crystal's structure and ground state.", "In our tests on ten oxides and oxychlorides of divalent Cu, the gap in r²SCAN with a U missed measured ones by 0.4 eV on average, and was from 1.0 too narrow to 0.4 too wide.", "r²SCAN+U can choose the wrong magnetic order, or give one to a crystal that really has none."], "caution": "Some of these results are doubtful; see the notes after them.", "values": {"neel_temperature_K": 12, "mean_field_temperature_K": 53, "curie_weiss_temperature_K": -12, "model_keeps_the_order": true, "magnon_bandwidth_meV": 32, "fastest_magnon_speed_km_per_s": 3.1, "slowest_magnon_speed_km_per_s": 1.1, "mean_spins_with_what_they_induce_μB": {"Cu1": 1.0, "Cu2": 1.0}, "chief_couplings": [{"pair": "Cu2–Cu2", "distance_Å": 2.99, "neighbours": 1, "spins": "opposed", "J_meV": -10.9}, {"pair": "Cu2–Cu2", "distance_Å": 3.57, "neighbours": 1, "spins": "opposed", "J_meV": -0.14}, {"pair": "Cu1–Cu2", "distance_Å": 3.23, "neighbours": 1, "spins": "parallel", "J_meV": 5.0}, {"pair": "Cu1–Cu2", "distance_Å": 5.2, "neighbours": 1, "spins": "opposed", "J_meV": 0.47}, {"pair": "Cu1–Cu2", "distance_Å": 5.27, "neighbours": 1, "spins": "parallel", "J_meV": -1.0}, {"pair": "Cu1–Cu2", "distance_Å": 5.59, "neighbours": 1, "spins": "opposed", "J_meV": -0.07}, {"pair": "Cu1–Cu2", "distance_Å": 6.42, "neighbours": 1, "spins": "opposed", "J_meV": -0.38}, {"pair": "Cu1–Cu2", "distance_Å": 6.47, "neighbours": 1, "spins": "opposed", "J_meV": -1.9}, {"pair": "Cu1–Cu1", "distance_Å": 3.43, "neighbours": 2, "spins": "parallel", "J_meV": 0.3}, {"pair": "Cu1–Cu1", "distance_Å": 5.63, "neighbours": 2, "spins": "opposed", "J_meV": 0.17}]}, "structure": {"cell": {"a": 3.433, "b": 15.15, "c": 9.311, "beta": 93.15}, "sites": [["Cu", "4e", 0.1892, 0.2471, 0.1297], ["Cu", "4e", 0.1887, 0.0399, 0.6333], ["Cd", "4e", 0.2931, 0.6314, 0.6149], ["B", "4e", 0.2961, 0.6527, 0.0802], ["B", "4e", 0.3864, 0.089, 0.1865], ["O", "4e", 0.1635, 0.5733, 0.0317], ["O", "4e", 0.1872, 0.1493, 0.7341], ["O", "4e", 0.2142, 0.124, 0.0629], ["O", "4e", 0.2526, 0.7298, 0.0069], ["O", "4e", 0.4414, 0.0037, 0.2165], ["O", "4e", 0.4966, 0.6579, 0.2166]], "relaxed_in": "r²SCAN+U (U = 3 eV on Cu)", "starting_structure": "a measured one from the Crystallography Open Database"}, "measured": ["The measured Néel temperature is 9.8 K (quoted by Hase et al., Physical Review B, 2017)."], "ground_state": {"method": "r²SCAN+U", "program": "dft", "energy_above_hull_meV_per_atom": 18, "magnetic_order": "antiferromagnetic"}, "notes_on_the_results": {"notes": ["They are fitted to E = −Σ J e·e over pairs of unit vectors, so a positive J favours parallel spins. There are 16 couplings, out to 6.5 Å, which take in those of longer bonds. Of the couplings, 6 are too small to tell from none, and taken as none. The fit has no separate term for 4 bonds within that reach, the shortest at 4.71 Å, so their couplings are either missing or taken in by others. The model lacks a coupling between spins two steps apart along a row of neighbours, at 6.9 Å, which no order in a merely doubled cell can show. The fit misses the energies by 0.05 meV per spin, where those energies span 13 meV per spin.", "All of one atom's couplings add up to: Cu1 +6.10, Cu2 +16.9 meV. In such a sum each counts as positive where it favours this order. In the model, parallel spins lie 7.3 meV per spin above this order, with the structure held.", "In the model this order is stable against every small turn, so no spiral, canting or other order lies lower. But the coupling that the model lacks, two steps along a row, can turn such an order into a spiral, and usually lowers the ordering temperature. So a spiral isn't ruled out for the crystal."]}, "run_times": {"this_property": ["r²SCAN+U single point, 23 runs (spin-polarised): from 12 s (44 atoms, 20 k-points) to 47 s (88 atoms, 12 k-points) on 16 vCPUs (AMD EPYC), summing to 11 min.", "UppASD, classical Heisenberg Monte Carlo temperature scan with the model's ground state and spin waves (8 spins and 36 couplings per cell, supercells of some thousands of spins): 21 s on 16 vCPUs (AMD EPYC).", "Together these used 3.1 vCPU-hours."]}}